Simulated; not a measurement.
{"formula": "MgAgSb", "space_group": "Pnma", "property": "Mössbauer parameters", "of": {"nucleus": "121Sb"}, "method": {"name": "r²SCAN", "program": "dft", "known_error": "In our tests its isomer shifts missed 16 measured ones by 0.5 mm/s on average, and its quadrupole couplings missed 83 measured ones of various elements, three of them Sb's, by 10% in the median."}, "notes": ["The parameters are for atoms at rest. Velocities are for the γ ray of 37.13 keV. The coupling is eQVzz, for the ground level's tabulated quadrupole moment Q of −543 mb (Stone, IAEA, INDC(NDS)-0833, 2021).", "The isomer shift is against InSb, from the density at the nucleus by a straight line that is fitted to the measured shifts of 16 sites. In our tests that line put InSb itself at +0.47 mm/s, and not at zero. How well it ranks similar crystals hasn't been tested.", "Spin–orbit coupling is left out, which can move the gradients at and beside Sb. In our tests it moved some heavy elements' by next to nothing, and Bi's in Bi₂Se₃ by over half."], "caution": "The crystal's structure or ground state is in some doubt; see the notes after the results.", "structure": {"cell": {"a": 7.605, "b": 4.408, "c": 8.027}, "sites": [["Mg", "4c", 0.0457, 0.25, 0.2073], ["Ag", "4c", 0.1015, 0.25, 0.5677], ["Sb", "4c", 0.2243, 0.25, 0.8963]], "relaxed_in": "r²SCAN", "starting_structure": "a calculated one from the Open Quantum Materials Database"}, "values": {"sites": {"Sb": {"isomer_shift_mm_per_s": 0.87, "quadrupole_coupling_mm_per_s": -6.51, "Vzz_1e21_V_per_m2": 14.8, "asymmetry": 0.64, "Vzz_axis": "at 42° to its shortest bond (to Ag)"}}}, "ground_state": {"method": "r²SCAN", "program": "dft", "energy_above_hull_meV_per_atom": 46, "magnetic_order": "none"}, "notes_on_the_results": {"notes": ["By Löwdin's projections, Sb's valence shell holds 1.79 s and 4.59 p electrons, of which the p orbital along the axis of Vzz holds 1.43 electrons, and the two across it 1.58 each on average. These counts move charge from anions to cations, so they compare only between sites with like neighbours, and to about 0.03 electron. In our tests an imbalance of under 0.2 electron followed the gradient poorly. In a few test crystals an s electron was worth about −19 mm/s of shift, and a p electron +1.", "The remaining notes are on the crystal's structure and ground state.", "Another structure of this formula, one from the Materials Project in space group F-43m, lies 27 meV per atom below the crystal.", "Another structure of this formula, a measured one (COD 1543081) in space group I-4c2, lies 24 meV per atom below the crystal."]}, "run_times": {"this_property": ["r²SCAN single point with electric field gradients, 2 runs (12 atoms): 7 s (350 k-points) and 29 s (756 k-points) on 16 vCPUs.", "r²SCAN single point (12 atoms, 350 k-points): 27 s on 16 vCPUs (Intel Xeon).", "Together these used 17 vCPU-minutes."]}}